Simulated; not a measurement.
{"formula": "C16H20Cl2CuN8O6", "space_group": "P-1", "property": "magnetic ground state among collinear orders", "method": {"name": "r²SCAN+rVV10", "program": "dft", "known_error": "On insulators without a U in our tests, it told rightly whether a magnet has a net moment or is an antiferromagnet in 124 of 135, missed measured ordered moments by 0.4 μB on average, and gave an order to 9 of 22 that really have none. Its competing phases and elements may have used any of our builds. Put on one zero, their energies agreed within 0.13 meV per atom in nine of ten, but about one magnetic run in fifty ended in another state."}, "notes": ["The moments are spins alone, and a site's is that within a sphere whose radius is about 0.4 of its atom's shortest bond.", "A label such as N1 counts that element's sites, in the structure's order.", "r²SCAN binds monovalent Cu in oxides too weakly against divalent Cu and the metal, by about 0.1 eV for each Cu atom in our test against measurement. So it makes Cu₂O unstable against CuO and Cu, though the real one is stable. r²SCAN binds monovalent Cu in halides too weakly against divalent Cu and the metal, by 0.3 to 0.5 eV for each Cu atom in our tests against measurement. So it makes the real CuCl, CuBr and CuI unstable, and halides with less Cu too stable.", "Without a U, the gap in r²SCAN+rVV10 of a compound with moments on an open d shell can be several times too narrow."], "caution": "Some of these results are doubtful; see the notes after them.", "structure": {"cell": {"a": 7.579, "b": 7.993, "c": 9.847, "alpha": 98.8, "beta": 103.18, "gamma": 118.6}, "sites": [["Cu", "1a", 0, 0, 0], ["C", "2i", 0.1068, 0.2625, 0.4947], ["C", "2i", 0.203, 0.6715, 0.2974], ["C", "2i", 0.2382, 0.3926, 0.2183], ["C", "2i", 0.3742, 0.3111, 0.2276], ["C", "2i", 0.379, 0.84, 0.7506], ["C", "2i", 0.411, 0.0483, 0.1485], ["C", "2i", 0.4143, 0.579, 0.6753], ["C", "2i", 0.4504, 0.2977, 0.6], ["O", "2i", 0.05, 0.2973, 0.1369], ["O", "2i", 0.3554, 0.6356, 0.0063], ["O", "2i", 0.3706, 0.1245, 0.5294], ["N", "2i", 0.2906, 0.1264, 0.1405], ["N", "2i", 0.2915, 0.6566, 0.6635], ["N", "2i", 0.3325, 0.3883, 0.5898], ["N", "2i", 0.3344, 0.5836, 0.3091], ["H", "2i", 0.011, 0.1724, 0.5529], ["H", "2i", 0.052, 0.3589, 0.464], ["H", "2i", 0.0929, 0.1625, 0.3991], ["H", "2i", 0.0617, 0.5785, 0.3235], ["H", "2i", 0.1509, 0.6705, 0.1846], ["H", "2i", 0.2763, 0.4936, 0.9537], ["H", "2i", 0.2805, 0.9043, 0.7433], ["H", "2i", 0.2973, 0.8222, 0.3731], ["H", "2i", 0.3432, 0.8993, 0.0762], ["H", "2i", 0.5041, 0.6754, 0.0481], ["Cl", "2i", 0.1452, 0.1682, 0.8389]], "relaxed_in": "r²SCAN+rVV10", "starting_structure": "a measured one from the Crystallography Open Database"}, "values": {"magnetic_order": "ferromagnetic", "kind_of_order_is_decided_in_this_method": false, "net_moment_μB_per_formula_unit": 1.0, "magnetisation_T": 0.024, "site_moments_μB": {"Cu": 0.62, "N1": 0.05, "Cl": 0.08}}, "ground_state": {"method": "r²SCAN+rVV10", "program": "dft", "energy_above_hull_meV_per_atom": 189}, "notes_on_the_results": {"notes": ["Its volume ends 7% smaller than in the measured structure from which it began. The calculation leaves out thermal and zero-point expansion.", "The magnetic order is undecided, since the lowest states are too close to rank with confidence. One of them has opposed spins and no net moment, and the values are for another. The spins lie 7.6 Å or more apart and hardly couple, so they would be paramagnetic at all but the lowest temperatures.", "This is the lowest state found from nine collinear starts. With the full k-points, and relaxed only where that promised a gain, the best other state, in which the share of Cu–Cu pairs that are opposed is none at 7.58 Å, all at 7.96 Å and none at 9.85 Å, lies within 0.1 meV per Cu of it."]}}